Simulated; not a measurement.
{"formula": "CaMg2Au8", "space_group": "C2/m", "property": "Bader charges", "method": {"name": "r²SCAN, with Bader's analysis of the density", "program": "our DFT code", "known_error": "In our tests on over 100 crystals, our DFT code's and VASP's mean charges of an element differed by 0.01 e in the median, and by about 0.3 e at most, in perchlorates, where our DFT code's match a calculation with all the electrons."}, "notes": ["Sites are numbered by element in the order of the structure's list, and are given only where an element's atoms differ by 0.05 e or more.", "A Bader charge is not an oxidation state: in a salt it's usually smaller, and in an alloy it also counts how the atoms share the space.", "Our own script averages the atoms' charges, and gives any maximum of the density on a bond between two like atoms of a non-metal or metalloid to those atoms.", "Electrons between the atoms, as in an electride, count as an atom's unless the density has a maximum there.", "The values leave out spin–orbit coupling."], "values": {"mean_charges_e": {"Ca": 1.41, "Mg": 1.64, "Au": -0.59}, "charges_of_unlike_sites_e": {"Au1": -0.66, "Au2": -0.54, "Au3": -0.72, "Au4": -0.43}, "mean_basin_volumes_Å3": {"Ca": 11.7, "Mg": 5.6, "Au": 22.1}}, "structure": {"cell": {"a": 15.014, "b": 4.105, "c": 6.79, "beta": 107.27}, "sites": [["Ca", "2a", 0, 0, 0], ["Mg", "4i", 0.2776, 0, 0.3435], ["Au", "4i", 0.1029, 0, 0.4595], ["Au", "4i", 0.1821, 0, 0.9116], ["Au", "4i", 0.3537, 0, 0.7923], ["Au", "4i", 0.455, 0, 0.2828]], "relaxed_in": "r²SCAN", "starting_structure": "a calculated one from the Alexandria database"}, "ground_state": {"method": "r²SCAN", "program": "our DFT code", "energy_above_hull_meV_per_atom": 43, "magnetic_order": "none"}, "run_times": {"this_property": ["Our DFT code, r²SCAN single point with Bader charges (11 atoms, 450 k-points): 12 s on 16 vCPUs (AMD EPYC)."]}}